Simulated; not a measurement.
{"formula": "Rb2NaVF6", "space_group": "R-3m", "property": "relaxed structure and formation energy", "method": {"name": "r²SCAN+U (U = 1 eV on V)", "program": "dft", "known_error": "On oxides and halides with a U in our tests, it missed measured formation enthalpies by 0.03 eV per atom and volumes by 1% on average. Its competing phases and elements may have used any of our builds. Put on one zero, their energies agreed within 0.13 meV per atom in nine of ten, but about one magnetic run in fifty ended in another state."}, "notes": ["A learned potential took the relaxation's first steps, and DFT finished it. No distortion of lower symmetry was looked for, except any that an order of spins or orbitals brings, so the crystal may be unstable against one.", "The hull is built from a list of measured and predicted phases of these elements, in the same method. Most of those were relaxed by a learned potential and then loosely by DFT, which in a few left the potential's cell as it was.", "The energies of the metals with a U, and of O₂, F₂ and Cl₂, each have a shift that is fitted to measured formation enthalpies.", "In our tests on fluorides of Cr and Co, the method favoured the metal's higher valence by about 0.2 eV per metal atom, which bears on the energy above the hull.", "The formation energy is relative to bcc Rb, bcc Na, V's fitted energy and F₂'s fitted energy.", "Our list of phases has no other structure of this formula, so none was compared.", "In our tests on five chlorides and bromides, the gap in r²SCAN with a U was up to 1.5 eV too narrow. We have tested no fluoride, whose gap may be several eV too narrow.", "r²SCAN+U can choose the wrong magnetic order, or give one to a crystal that really has none.", "With a U, an order of the d orbitals can distort a crystal far more than it really does."], "caution": "Some of these results are doubtful; see the notes after them.", "values": {"formation_energy_eV_per_atom": -3.198, "energy_above_hull_meV_per_atom": 0, "band_gap_eV": 1.8, "gap_is_direct": false, "least_direct_gap_eV": 1.87, "density_g_per_cm3": 3.96, "volume_Å3_per_atom": 15.06, "magnetic_order": "ferromagnetic", "kind_of_order_is_decided_in_this_method": false, "net_moment_μB_per_formula_unit": 2.0, "dimensions_of_bonding": 3, "is_polar": false, "nearest_neighbours_Å": {"V–F": 1.95, "Na–F": 2.27, "Rb–F": 2.99}, "neighbours": {"Rb": "12 F (9 at 2.99 and 3 at 3.00 Å) [RbF₁₂ cuboctahedron]", "Na": "6 F at 2.27 Å [NaF₆ octahedron]", "V": "6 F at 1.95 Å [VF₆ octahedron]", "F": "1 V at 1.95 Å, 1 Na at 2.27 Å and 4 Rb (3 at 2.99 and 1 at 3.00 Å)"}, "shortest_distances_of_other_pairs_Å": {"Rb–V": 3.65, "Rb–Na": 3.66}, "lowest_mixture_of_other_formulas": [{"formula": "Rb2VF5", "space_group": "P4/mmm", "share_of_atoms": 0.8, "formation_energy_eV_per_atom": -3.19, "structure_is_by_analogy": true}, {"formula": "NaF", "space_group": "Fm-3m", "share_of_atoms": 0.2, "formation_energy_eV_per_atom": -2.962, "structure_is_from": "the Materials Project"}], "energy_above_that_mixture_meV_per_atom": -54}, "measured": ["Measured at an unlisted temperature, in space group Fm-3m: a = 8.468 Å (Alter and Hoppe, Zeitschrift für anorganische und allgemeine Chemie 412, 110, 1975; COD 1534154). The relaxed volume is 0.8% smaller. The relaxed crystal is less symmetric than the measured one: its cell's shape differs by strains of up to 0.3%, and its atoms are displaced by up to 0.01 Å.", "Measured on Rb2NaVF6 (elpasolite, Fm-3m): density 3.92 g/cm³ (powder).", "Measured on Rb2NaVF6 (Fm-3m): volume 15.18 Å³/atom (diffraction)."], "structure": {"cell": {"a": 5.963, "c": 14.672}, "sites": [["Rb", "6c", 0, 0, 0.2492], ["Na", "3a", 0, 0, 0], ["V", "3b", 0, 0, 0.5], ["F", "18h", 0.1539, 0.8461, 0.577]], "relaxed_in": "r²SCAN+U (U = 1 eV on V)", "before_relaxation": {"source": "a measured one from the Crystallography Open Database", "space_group": "Fm-3m", "cell": {"a": 8.468}, "sites": [["Rb", "8c", 0.25, 0.25, 0.25], ["Na", "4a", 0, 0, 0], ["V", "4b", 0.5, 0.5, 0.5], ["F", "24e", 0.27, 0, 0]]}}, "notes_on_the_results": {"notes": ["The lowest orders that were compared lie within 1 meV per magnetic atom of each other, so in this method the crystal would order only below about 10 K, if at all, unless other pairs of spins couple more strongly.", "The crystal's structure is within 0.1 Å of space group Fm-3m.", "The crystal's relaxation began in space group Fm-3m with 10 atoms in the primitive cell, and didn't keep that symmetry.", "Through its 6 F, Na shares corners with 6 V. Through its 6 F, V shares corners with 6 Na. That count leaves out Rb.", "The magnetic order is undecided, since the lowest states are too close to rank with confidence.", "The gap depends on the order: in r²SCAN+U and on the same k-points, another state, with opposed spins and no net moment, has a gap that is 0.06 eV wider.", "Occupations of the d shells' natural orbitals, out of 1 for each spin, with U = 1 eV on V: V, majority 0.99 × 2, 0.20 × 2, 0.11 and minority 0.18 × 2, 0.09, 0.08 × 2.", "The electrons with a U may settle in several states, and this is the lowest that a search found in this cell. The orbitals with a U have less symmetry than the starting structure, and the atoms were free to follow.", "The band gap is indirect, from the zone-boundary point k = (0, 0.5, 1) to Γ. Both edges of the gap belong to the majority spin. The least direct gap within one spin lies at the zone-boundary point k = (0, 0.5, 1). Here k is in the reciprocal axes of the conventional cell."]}, "run_times": {"relaxation_and_ground_state": ["r²SCAN+U single point, 3 runs (10 atoms, 4×4×4 k-mesh): from 3 s (light settings) to 12 s (spin-polarised) on 4 vCPUs, summing to 23 s.", "r²SCAN+U search for the lowest filling of the orbitals, 3 runs (10 atoms, 16 k-points, spin-polarised, light settings): 4 to 46 s each on 4 vCPUs (AMD EPYC), summing to 81 s.", "r²SCAN+U single point, 12 runs (spin-polarised): from 5 s (10 atoms, 4×4×4 k-mesh, light settings) to 15 s (10 atoms, 4×4×4 k-mesh) on 4 vCPUs, summing to 1.8 min.", "r²SCAN+U relaxation, 3 runs (10 atoms, 4×4×4 k-mesh, spin-polarised): from 9 s to 19 s (both of those: 6 steps) on 4 vCPUs (AMD EPYC), summing to 42 s.", "r²SCAN+U relaxation, 3 runs (spin-polarised, 2 steps): from 8 s (10 atoms, 320 k-points) to 21 s (20 atoms, 200 k-points) on 16 vCPUs (AMD EPYC), summing to 37 s.", "r²SCAN+U single point with band energies, 2 runs (10 atoms, 400 k-points, spin-polarised): 7 s (bands at 20 k-points) and 9 s (bands at 60 k-points) on 16 vCPUs (AMD EPYC).", "Together these used 31 vCPU-minutes."]}}